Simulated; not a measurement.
{"formula": "Ag3CrO4F", "space_group": "P-43m", "property": "phonon spectrum", "method": {"name": "harmonic phonons by finite displacements in r²SCAN", "program": "The DFT code for the forces and phonopy 4.13 for the interpolation, with our own scripts for the force constants and sums", "known_error": "In our tests of r²SCAN on insulators without moments, the highest optical frequency at Γ, without any longitudinal shift, was typically 1.3% from the measured one (91 crystals) and the entropy at 298 K 1.2% (62), with nine in ten within about 6 and 4%, but one soft polar mode was 30% too low."}, "notes": ["The force constants are from frozen waves at 5 distinct wavevectors, on a superlattice that is at least 14 Å across.", "The LO–TO splitting is from Born charges and ε∞ found by perturbation theory with r²SCAN.", "The optical frequencies at Γ are without the shift of the longitudinal modes.", "The sums over the modes are given whether or not the crystal survives to each temperature, and leave out anharmonicity and thermal expansion.", "An instability between the calculated wavevectors could be missed, as could a weak one to a uniform strain.", "The Debye temperature is that of a Debye spectrum with the same mean frequency, and can lie far from the usual one, which rests on the sound waves.", "Wavevectors q are in the reciprocal axes of the conventional cell.", "The remaining notes are on the crystal's structure and ground state.", "The gap in r²SCAN is typically 20 to 30% too narrow, by our tests."], "caution": "Some of these results are doubtful; see the notes after them.", "values": {"has_imaginary_modes": false, "highest_frequency_cm-1": 922, "optical_frequencies_at_gamma_cm-1": [33, 33, 33, 68, 68, 68, 128, 128, 128, 179, 179, 179, 199, 199, 199, 354, 354, 367, 367, 367, 855, 865, 865, 865], "highest_longitudinal_frequency_at_gamma_cm-1": 919, "frequencies_at_zone_boundary_cm-1": {"X": [22, 22, 50, 50, 67, 71, 71, 81, 81, 86, 89, 146, 161, 161, 177, 208, 218, 218, 354, 355, 363, 375, 375, 851, 861, 861, 922], "R": [22, 22, 22, 49, 49, 49, 65, 65, 119, 160, 160, 160, 162, 162, 162, 177, 177, 177, 327, 327, 389, 389, 389, 848, 881, 881, 881], "M": [26, 26, 35, 56, 62, 73, 73, 89, 89, 93, 95, 102, 132, 164, 164, 204, 229, 229, 342, 345, 376, 376, 383, 849, 873, 889, 889]}, "dispersion_cm-1": {"(ζ, 0, 0)": {"ζ = 0": [0, 0, 0, 33, 33, 33, 68, 68, 68, 128, 128, 152, 179, 179, 179, 199, 199, 220, 354, 354, 367, 367, 369, 855, 865, 865, 919], "ζ = 1/4*": [7, 7, 36, 36, 53, 57, 68, 68, 80, 114, 114, 150, 163, 163, 178, 213, 213, 214, 353, 354, 366, 371, 371, 853, 863, 863, 921], "ζ = 1/2": [22, 22, 50, 50, 67, 71, 71, 81, 81, 86, 89, 146, 161, 161, 177, 208, 218, 218, 354, 355, 363, 375, 375, 851, 861, 861, 922]}, "(ζ, ζ, 0)": {"ζ = 0": [0, 0, 0, 33, 33, 33, 68, 68, 68, 128, 128, 152, 179, 179, 179, 199, 199, 220, 354, 354, 367, 367, 369, 855, 865, 865, 919], "ζ = 1/4*": [14, 35, 38, 43, 51, 72, 73, 77, 87, 107, 119, 126, 135, 166, 172, 212, 217, 223, 350, 351, 371, 371, 376, 851, 865, 877, 909], "ζ = 1/2": [26, 26, 35, 56, 62, 73, 73, 89, 89, 93, 95, 102, 132, 164, 164, 204, 229, 229, 342, 345, 376, 376, 383, 849, 873, 889, 889]}, "(ζ, ζ, ζ)": {"ζ = 0": [0, 0, 0, 33, 33, 33, 68, 68, 68, 128, 128, 152, 179, 179, 179, 199, 199, 220, 354, 354, 367, 367, 369, 855, 865, 865, 919], "ζ = 1/4": [20, 20, 28, 58, 58, 74, 74, 81, 97, 106, 106, 114, 159, 159, 170, 208, 208, 222, 346, 346, 375, 377, 377, 850, 874, 874, 903], "ζ = 1/2": [22, 22, 22, 49, 49, 49, 65, 65, 119, 160, 160, 160, 162, 162, 162, 177, 177, 177, 327, 327, 389, 389, 389, 848, 881, 881, 881]}}, "density_of_states": {"bin_width_cm-1": 50, "percent_of_modes": [13, 21, 12, 10, 10, 0, 5, 14, 0, 0, 0, 0, 0, 0, 0, 0, 2, 11, 2]}, "mean_frequency_cm-1": 270, "mean_frequency_by_element_cm-1": {"Ag": 69, "Cr": 423, "O": 402, "F": 189}, "debye_temperature_of_the_mean_frequency_K": 517, "widest_gap_cm-1": 459, "branch_groups": [{"branches": 18, "range_cm-1": [0, 229], "kinetic_energy_percent": {"Ag": 50, "O": 26, "F": 16}}, {"branches": 2, "range_cm-1": [327, 355], "kinetic_energy_percent": {"O": 99}}, {"branches": 3, "range_cm-1": [363, 389], "kinetic_energy_percent": {"O": 78, "Cr": 21}}, {"branches": 1, "range_cm-1": [848, 855], "kinetic_energy_percent": {"O": 100}}, {"branches": 3, "range_cm-1": [861, 922], "kinetic_energy_percent": {"O": 67, "Cr": 32}}], "zero_point_energy_meV_per_atom": 50.2, "vibrational_free_energy_meV_per_atom": {"50 K": 49, "100 K": 43, "200 K": 21, "298 K": -10, "600 K": -143, "1000 K": -375}, "vibrational_entropy_J_per_K_mol_atoms": {"50 K": 7.0, "100 K": 14.9, "200 K": 26.2, "298 K": 34.0, "600 K": 49.5, "1000 K": 61.8}, "isochoric_heat_capacity_J_per_K_mol_atoms": {"50 K": 8.7, "100 K": 13.9, "200 K": 18.5, "298 K": 20.7, "600 K": 23.4, "1000 K": 24.3}, "isochoric_specific_heat_at_298_K_J_per_g_K": 0.407, "mean_on_site_force_constant_N_per_m": {"Ag": 41, "Cr": 892, "O": 233, "F": 45}, "rms_displacement_along_one_axis_at_298_K_Å": null, "rms_displacement_along_one_axis_at_0_K_Å": null}, "structure": {"cell": {"a": 5.033}, "sites": [["Ag", "3c", 0, 0.5, 0.5], ["Cr", "1a", 0, 0, 0], ["O", "4e", 0.1896, 0.1896, 0.1896], ["F", "1b", 0.5, 0.5, 0.5]], "relaxed_in": "r²SCAN", "starting_structure": "a calculated one, made by putting other elements into a structure from the Materials Project or the Crystallography Open Database and relaxing it with the learned potential PET-OMat"}, "ground_state": {"method": "r²SCAN", "program": "dft", "energy_above_hull_meV_per_atom": 12, "magnetic_order": "none"}, "notes_on_the_results": {"notes": ["No mode is imaginary at the wavevectors that were calculated. Between them the interpolation dips to 6i cm⁻¹ in a few modes, which is probably its own error. Calculated directly at q = (1/6, 0, 0), where it gave 6i, the lowest mode is 12 cm⁻¹.", "The zone's boundary is listed only where a wave doubles the cell. The softest mode there has 78% of its kinetic energy on Ag and 13% on O, and moves the atoms mostly across the wavevector. Ag moves furthest.", "The displacements are unsettled and may be far off, and the sums at 50 to 200 K are less sure than the rest, since they rest on the longest waves, which the interpolation makes too soft.", "The dispersion's lines are in the reciprocal axes of the conventional cell, and run from Γ up to the wave that doubles the primitive cell. A point with * is interpolated, which is least sure for the lowest branches, and can make a real mode imaginary. At ζ = 0 the longitudinal modes have their shift for that direction. Here the interpolation may well make the lowest modes too soft."]}, "run_times": {"this_property": ["r²SCAN single point, 8 runs (9 atoms): from 7 s (6×6×6 k-mesh) to 32 s (256 k-points) on 4 vCPUs (AMD EPYC), summing to 3.3 min.", "r²SCAN single point, 22 runs: from 17 s (18 atoms, 128 k-points) to 76 s (54 atoms, 36 k-points) on 16 vCPUs (AMD EPYC), summing to 13 min.", "r²SCAN DFPT permittivity and Born charges with their ground state (9 atoms, 108 k-points, further k-points of its own for the field's response): 32 s on 4 vCPUs (AMD EPYC).", "phonopy, phonon spectrum and thermal properties from given force constants (9 atoms): 2 s on 4 vCPUs (AMD EPYC).", "phonopy, phonon density of states from given force constants (9 atoms): 2 s on 4 vCPUs (AMD EPYC).", "phonopy, phonon dispersion from given force constants (9 atoms): 2 s on 4 vCPUs (AMD EPYC).", "Together these used 3.7 vCPU-hours."]}}